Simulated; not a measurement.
{"formula": "CeCmPo6", "space_group": "Amm2", "property": "relaxed structure and formation energy", "method": {"name": "r²SCAN+rVV10", "program": "dft", "known_error": "On compounds of Pa to Cm in our tests, with or without rVV10, it missed over 50 measured formation enthalpies by 0.07 to 0.08 eV per atom and 147 volumes by 2.2% on average."}, "notes": ["One compound that might be among its lowest competing phases, Ce₁₀Po₁₉ (structure by analogy, space group P4_2/n, with 58 atoms in its primitive cell), went uncalculated, so the energy above the hull may be too low.", "DFT took every step of the relaxation. No distortion of lower symmetry was looked for, except any that an order of spins or orbitals brings, so the crystal may be unstable against one.", "The values with spin–orbit coupling rest on a further run, with no atom moved and the spins started along c. All the others leave it out. With Pa to Cm we haven't tested the coupling's effect on the formation energy against measurement, and it can differ much between functionals and between programs.", "The hull is built from a list of measured and predicted phases of these elements, in the same method. Most of those were relaxed by a learned potential and then loosely by DFT, which in a few left the potential's cell as it was.", "In our tests the cohesive energies of Th to Cm missed by up to 1 eV per atom.", "Without spin–orbit coupling, which lowers free atoms of Tl, Pb, Bi and Po, the cohesive energy is too high.", "The density takes Po's mass number as 209.", "The density takes Cm's mass number as 247.", "The states at the Fermi level are averaged over about 0.1 eV.", "A label such as Po1 counts that element's sites, in the structure's order.", "Our list of phases has no other structure of this formula, so none was compared.", "Nearly all the compounds of Cm and Po from which the hull is built are copies of like elements' compounds, so a missing competing phase is likelier than usual.", "r²SCAN leaves the 4f electron of trivalent Ce at the Fermi level, which can make an insulator a metal. A partly filled 4f shell has several states in r²SCAN, and a calculation can end in one that is up to 0.1 eV per atom above the lowest.", "r²SCAN+rVV10 can give a metal moments that are too large, or that the real one lacks, and can choose the wrong order.", "The moment on Ce is the spin alone, without the orbital moment, which opposes the spin and is usually larger."], "caution": "Some of these results are doubtful; see the notes after them.", "structure": {"cell": {"a": 4.534, "b": 4.535, "c": 26.67}, "sites": [["Ce", "2a", 0, 0, 0], ["Cm", "2b", 0.5, 0, 0.3396], ["Po", "2a", 0, 0, 0.2423], ["Po", "2a", 0, 0, 0.5982], ["Po", "2a", 0, 0, 0.8743], ["Po", "2b", 0.5, 0, 0.0984], ["Po", "2b", 0.5, 0, 0.4644], ["Po", "2b", 0.5, 0, 0.7426]], "relaxed_in": "r²SCAN+rVV10", "before_relaxation": {"source": "a guess, made by putting other elements into another crystal's structure, with its cell estimated from like compounds, by learned potentials and a fit to DFT's volumes", "space_group": "Amm2", "cell": {"a": 4.562, "b": 4.556, "c": 27.187}, "sites": [["Ce", "2a", 0, 0, 0], ["Cm", "2b", 0.5, 0, 0.341], ["Po", "2a", 0, 0, 0.2475], ["Po", "2a", 0, 0, 0.5918], ["Po", "2a", 0, 0, 0.8781], ["Po", "2b", 0.5, 0, 0.0918], ["Po", "2b", 0.5, 0, 0.4661], ["Po", "2b", 0.5, 0, 0.7476]]}}, "values": {"formation_energy_eV_per_atom": -0.904, "energy_above_hull_meV_per_atom": 0, "cohesive_energy_eV_per_atom": 3.8, "band_gap_eV": 0.0, "states_at_fermi_level_per_eV_per_atom": 0.33, "unenhanced_sommerfeld_coefficient_mJ_per_K2_per_mol_of_atoms": 0.78, "density_g_per_cm3": 9.94, "volume_Å3_per_atom": 34.27, "magnetic_order": "antiferromagnetic", "kind_of_order_is_decided_in_this_method": true, "net_moment_μB_per_formula_unit": 0.0, "formation_energy_with_spin_orbit_eV_per_atom": -0.811, "band_gap_with_spin_orbit_eV": 0.0, "states_at_fermi_level_with_spin_orbit_per_eV_per_atom": 0.32, "dimensions_of_bonding": 2, "is_polar": true, "nearest_neighbours_Å": {"Po–Po": 3.21, "Cm–Po": 3.33, "Ce–Po": 3.34}, "neighbours": {"Ce": "9 Po at 3.34 to 3.47 Å", "Cm": "9 Po at 3.33 to 3.45 Å", "Po1 and Po6": "4 Po at 3.21 Å and 2 Cm at 3.44 to 3.45 Å", "Po2 and Po4": "4 Po at 3.21 Å and 2 Ce at 3.46 to 3.47 Å", "Po3": "4 Cm at 3.34 Å and 1 Ce at 3.35 Å", "Po5": "1 Cm at 3.33 Å and 4 Ce at 3.34 Å"}, "lowest_mixture_of_other_formulas": [{"formula": "CePo3", "space_group": "Cmcm", "share_of_atoms": 0.5, "formation_energy_eV_per_atom": -0.967, "structure_is_by_analogy": true}, {"formula": "CmPo3", "space_group": "Cmcm", "share_of_atoms": 0.5, "formation_energy_eV_per_atom": -0.828, "structure_is_by_analogy": true}], "energy_above_that_mixture_meV_per_atom": -7}, "notes_on_the_results": {"notes": ["The strongest bonds, judged by their lengths, form layers, and the shortest contact between those is Po–Po at 4.46 Å.", "The formation energy is relative to fcc Ce, antiferromagnetic distorted double hcp Cm and simple cubic Po.", "The relaxed crystal is itself among the listed phases, one built by analogy with a form of NdUTe₆.", "Polonium and curium have no stable isotopes, so this crystal is radioactive."]}, "run_times": {"relaxation_and_ground_state": ["r²SCAN+rVV10 single point, 4 runs (8 atoms, spin-polarised): from 5.2 min (30 k-points) to 6.6 min (120 k-points, light settings) on 4 vCPUs (Intel Xeon), summing to 24 min.", "r²SCAN+rVV10 single point, 7 runs (spin-polarised, light settings): from 1.9 min (16 atoms, 60 k-points) to 7.9 min (8 atoms, 160 k-points) on 16 vCPUs, summing to 26 min.", "r²SCAN+rVV10 single point (16 atoms, 180 k-points, spin-polarised): 50 min on 32 vCPUs (Intel Xeon).", "r²SCAN+rVV10 relaxation, 3 runs (spin-polarised): from 20 min (8 atoms, 160 k-points, 21 steps) to 49 min (16 atoms, 168 k-points, 7 steps) on 16 vCPUs (Intel Xeon), summing to 91 min.", "r²SCAN+rVV10 relaxation, 2 runs (16 atoms, spin-polarised): 59 min (72 k-points, 12 steps) and 2.1 h (168 k-points, 7 steps) on 32 vCPUs (Intel Xeon).", "r²SCAN+rVV10 relaxation, with its SCF unconverged (16 atoms, 72 k-points, spin-polarised): 11 min on 16 vCPUs (Intel Xeon).", "r²SCAN+rVV10 single point with band energies (16 atoms, 168 k-points, bands at 212 k-points, spin-polarised): 25 min on 16 vCPUs (Intel Xeon).", "r²SCAN+rVV10 single point with density of states (16 atoms, 50 k-points, 400-point k-mesh for the density of states, spin-polarised): 6.2 min on 16 vCPUs (Intel Xeon).", "r²SCAN+rVV10+SOC single point with density of states, with its SCF unconverged (16 atoms, 50 k-points, 400-point k-mesh for the density of states): 84 min on 16 vCPUs (Intel Xeon).", "r²SCAN+rVV10+SOC single point with density of states (16 atoms, 50 k-points, 400-point k-mesh for the density of states): 2.0 h on 32 vCPUs (Intel Xeon).", "Together these used 254 vCPU-hours."]}}